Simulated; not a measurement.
{"formula": "PaCl5", "space_group": "C2/c", "property": "Seebeck coefficient against doping and temperature", "of": {"carriers": "holes"}, "method": {"name": "Boltzmann equation at a constant relaxation time, on r²SCAN's bands with spin–orbit coupling and without rVV10", "program": "The DFT code and BoltzTraP2 26.3.1", "known_error": "In our only tests with gaps over 1 eV in r²SCAN, on three oxides and TiCoSb, whose gaps reach 2.2 eV, it fell short of all 14 measured coefficients, typically by a third. Our checks add no k-points between the lines that a note describes, so a value can occasionally be off by several times what they show, above all where many bands cross near an edge, as in a supercell."}, "notes": ["Each mass is that of one parabolic band with as many holes and the same conductivity or Seebeck coefficient.", "The values without an axis are for grains of all orientations side by side. In so low a symmetry the axes are the conductivity's principal ones, which are found anew at each doping and temperature.", "While one sign of carrier conducts, the coefficient depends on how the relaxation time changes with energy, and not on its length. The second set of values has scattering in proportion to the density of states, which in doped crystals missed measurements by more, nearly always falling short, and sometimes had the wrong sign.", "Doping only moves the Fermi level in the static crystal's bands, which is crude at 10²¹ per cm³. Phonon drag and polarons are left out, and whether the crystal can be so doped or so heated isn't calculated.", "The remaining notes are on the crystal's structure and ground state.", "Few compounds of Pa have been made, so a missing competing phase is likelier than usual.", "Where empty 5f levels set the gap, that in r²SCAN+rVV10 can be far narrower than a hybrid functional's, and we haven't tested it against measurement.", "With spin–orbit coupling a gap in r²SCAN+rVV10 is usually too narrow, so it needn't be nearer the real one than the gap without."], "caution": "Some of these results are doubtful; see the notes after them.", "values": {"net_doping_per_cm3": [1e+18, 1e+19, 1e+20, 1e+21], "seebeck_coefficient_microvolt_per_K": {"300 K": [633, 435, 246, 102], "600 K": [754, 556, 359, 176], "900 K": [810, 612, 414, 222]}, "seebeck_coefficient_with_scattering_by_density_of_states_microvolt_per_K": {"300 K": [552, 354, 161, 1], "600 K": [670, 471, 274, 92], "900 K": [736, 538, 340, 151]}, "seebeck_coefficient_by_axis_microvolt_per_K": {"best conducting": {"300 K": [621, 423, 236, 108], "600 K": [759, 561, 365, 186], "900 K": [813, 615, 417, 225]}, "second": {"300 K": [644, 446, 255, 92], "600 K": [743, 545, 348, 159], "900 K": [796, 597, 399, 206]}, "third": {"300 K": [672, 474, 283, 120], "600 K": [784, 586, 389, 204], "900 K": [859, 661, 463, 274]}}, "conductivity_over_relaxation_time_1e18_per_ohm_m_s": {"300 K": [0.0094, 0.093, 0.85, 5.0], "600 K": [0.0042, 0.042, 0.41, 3.3], "900 K": [0.0028, 0.028, 0.28, 2.5]}, "conductivity_over_relaxation_time_by_axis_1e18_per_ohm_m_s": {"best conducting": {"300 K": [0.015, 0.15, 1.3, 7.2], "600 K": [0.0066, 0.066, 0.64, 5.2], "900 K": [0.0045, 0.045, 0.45, 4.0]}, "second": {"300 K": [0.012, 0.12, 1.1, 6.8], "600 K": [0.0052, 0.052, 0.5, 4.0], "900 K": [0.0033, 0.033, 0.32, 2.8]}, "third": {"300 K": [0.0015, 0.015, 0.14, 1.1], "600 K": [0.00087, 0.0087, 0.086, 0.75], "900 K": [0.00069, 0.0069, 0.069, 0.65]}}, "fermi_level_below_the_valence_band_top_eV": {"300 K": [-0.13, -0.07, -0.01, 0.07], "600 K": [-0.35, -0.23, -0.11, 0.02], "900 K": [-0.58, -0.4, -0.22, -0.04]}, "conductivity_mass_in_electron_masses": {"300 K": [3.0, 3.0, 3.3, 5.6], "600 K": [6.7, 6.7, 6.9, 8.5], "900 K": [10, 10, 10, 11]}, "seebeck_mass_in_electron_masses": {"300 K": [2.9, 3.0, 3.1, 3.7], "600 K": [3.8, 3.8, 3.8, 3.9], "900 K": [3.9, 3.9, 3.9, 3.9]}, "highest_power_factor_over_relaxation_time_1e10_W_per_m_K2_s": {"300 K": 6.2, "600 K": 10, "900 K": 12}, "doping_at_that_power_factor_per_cm3": {"300 K": 3e+20, "600 K": 1e+21, "900 K": 1e+21}, "seebeck_coefficient_at_that_power_factor_microvolt_per_K": {"300 K": 163, "600 K": 179, "900 K": 222}, "gap_of_these_bands_eV": 2.4}, "structure": {"cell": {"a": 7.883, "b": 11.307, "c": 8.41, "beta": 106.9}, "sites": [["Pa", "4e", 0, 0.0727, 0.25], ["Cl", "4e", 0, 0.2939, 0.25], ["Cl", "8f", 0.0097, 0.131, 0.9374], ["Cl", "8f", 0.1717, 0.4326, 0.6573]], "relaxed_in": "r²SCAN+rVV10", "starting_structure": "a measured one from the Crystallography Open Database"}, "ground_state": {"method": "r²SCAN+rVV10", "program": "dft", "energy_above_hull_meV_per_atom": 0, "magnetic_order": "none"}, "notes_on_the_results": {"notes": ["Those differ slightly, which adds to the error of any difference between the runs, and can by itself fail a check.", "The bands have a gap of 2.40 eV, against a gap of 2.65 eV without spin–orbit coupling. r²SCAN puts empty f bands too low and filled ones too high, so these results would be unreliable if the narrow f bands of Pa lay near a band edge, which this calculation doesn't tell.", "Within 0.3 eV of their top, the valence bands have maxima at the zone-boundary point k = (0, 1, 0) (one valley), at the zone-boundary point k = (0, 1, 0.5) (one valley, 0.14 eV lower), at Γ (one valley, 0.15 eV lower), at the zone-boundary point k = (0, 1, 0) (one valley, 0.19 eV lower) and further off at other points. Here k is in the reciprocal axes of the conventional cell. Valleys with a barrier of under 15 meV between them count as one. Where two bands cross, the interpolation can make the crossing look like a valley.", "The sums count the calculated bands' states within 1.2 eV of the band edges, with BoltzTraP2's limit on the Fermi function's argument (fd._FD_XMAX) set to 60. For the second set, our script finds the mean squared velocity at each energy in bins of 0.005 meV, on up to eight randomly shifted k-meshes.", "BoltzTraP2 interpolated the bands from 602 k-points that symmetry leaves distinct, and misses further points near the edges by about 1 meV. The crystal's lattice planes lie up to 8.0 Å apart, so each k-point near a band edge was put on a line of 16 across the zone, at right angles to those planes. As a check, the sums were repeated with lines of half as many, and with a Fourier series that is smoother from one line to the next, each time with other random shifts. That changes the given tables of Seebeck coefficients and conductivities by 3% or less, with a coefficient's size taken as at least 86 μV/K and at most 500.", "The highest power factor is sought among the dopings of 10¹⁷ to 10²¹ per cm³ that give the coefficient the carriers' own sign, and leave the Fermi level within 0.5 eV of the gap. At 900 K it is still rising at one of those limits."]}, "run_times": {"this_property": ["r²SCAN single point, 2 runs (12 atoms): 15 s (24 k-points) and 50 s (120 k-points) on 4 vCPUs (AMD EPYC).", "r²SCAN single point with band energies (12 atoms, 24 k-points, bands at 76 k-points): 17 s on 16 vCPUs (AMD EPYC).", "r²SCAN single point with band energies, 2 runs (12 atoms, 24 k-points): 22 s (bands at 33 k-points) and 26 s (bands at 30 k-points) on 4 vCPUs (AMD EPYC).", "r²SCAN+SOC single point with band energies, 2 runs (12 atoms, 24 k-points): 17 s (bands at 39 k-points) and 20 s (bands at 61 k-points) on 16 vCPUs (AMD EPYC).", "r²SCAN+SOC single point with band energies, 3 runs (12 atoms, 24 k-points): from 4.5 min (bands at 178 k-points) to 8.3 min (bands at 179 k-points) on 16 vCPUs (Intel Xeon), summing to 20 min.", "BoltzTraP2, band interpolation and Boltzmann transport, 3 runs (12 atoms, 27 bands): from 16 s to 19 s (both of those: 602 irreducible k-points) on 4 vCPUs (AMD EPYC), summing to 51 s.", "BoltzTraP2, band interpolation and search for valleys (12 atoms, 27 bands, 72 irreducible k-points): 2 s on 4 vCPUs (Intel Xeon).", "Together these used 5.7 vCPU-hours."]}}